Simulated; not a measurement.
{"formula": "SrPd2Ga5", "space_group": "Immm", "property": "electric field gradients and quadrupole couplings", "method": {"name": "r²SCAN", "program": "our DFT code", "known_error": "In our tests on 74 crystals, 83 quadrupole couplings of various elements lay typically 10% from the measured ones, and within 25% four times in five, though small ones can be far off."}, "notes": ["The gradients are for atoms at rest. Vzz is the tensor's principal value of largest size. A coupling is the size of eQVzz/h, for the isotope's tabulated quadrupole moment Q (Stone, IAEA, INDC(NDS)-0833, 2021). A site's number counts its element's sites in the structure's order.", "The gradient at Pd is what is left of large parts that cancel. In our repeats of gradients over 0.3 × 10²¹ V/m² that passed our other checks, our DFT code's and VASP's sizes differed by over a quarter at 3 of 36 sites of Pd and 12 of 55 of Pt."], "caution": "Some of these results are doubtful; see the notes after them.", "values": {"sites": {"Sr": {"Vzz_1e21_V_per_m2": 5.06, "asymmetry": 0.06, "isotope": "87Sr", "quadrupole_coupling_size_MHz": 37.3, "highest_NQR_line_MHz": 6.22}, "Pd": {"Vzz_1e21_V_per_m2": -1.38, "asymmetry": 0.96, "isotope": "105Pd", "quadrupole_coupling_size_MHz": 22.1, "highest_NQR_line_MHz": 5.88}, "Ga1": {"Vzz_1e21_V_per_m2": -11.5, "asymmetry": 0.1, "Vzz_axis": "along c (towards a neighbouring Pd)", "isotope": "69Ga", "quadrupole_coupling_size_MHz": 47.5, "highest_NQR_line_MHz": 23.8}, "Ga2": {"Vzz_1e21_V_per_m2": -5.33, "asymmetry": 0.41, "Vzz_axis": "along b (towards a neighbouring Ga)", "isotope": "69Ga", "quadrupole_coupling_size_MHz": 22.1, "highest_NQR_line_MHz": 11.3}}}, "structure": {"cell": {"a": 4.122, "b": 7.212, "c": 10.105}, "sites": [["Sr", "2a", 0, 0, 0], ["Pd", "4j", 0.5, 0, 0.2617], ["Ga", "2d", 0.5, 0, 0.5], ["Ga", "8l", 0, 0.1911, 0.354]], "relaxed_in": "r²SCAN", "starting_structure": "a calculated one from the Alexandria database"}, "ground_state": {"method": "r²SCAN", "program": "our DFT code", "energy_above_hull_meV_per_atom": 37, "magnetic_order": "none"}, "notes_on_the_results": {"notes": ["By Löwdin's projections, Ga1's p orbital along the axis of Vzz holds 0.80 electrons, and the two across it 0.62 each on average; Ga2's p orbital along the axis of Vzz holds 0.76 electrons, and the two across it 0.66 each on average. These counts move charge from anions to cations, so they compare only between sites with like neighbours, and to about 0.03 electron. In our tests an imbalance of under 0.2 electron followed the gradient poorly.", "At Sr and Pd, a coarser mesh of k-points may change the gradient by up to a quarter, or by 0.04 × 10²¹ V/m² where it is small.", "Where the asymmetry is near 1, Vzz's sign and axis say little."]}, "run_times": {"this_property": ["Our DFT code, r²SCAN single point with electric field gradients, 2 runs (8 atoms): 7 s (1,536 k-points) and 22 s (2,560 k-points) on 16 vCPUs (AMD EPYC).", "Our DFT code, r²SCAN single point (8 atoms, 576 k-points): 31 s on 4 vCPUs (AMD EPYC).", "Together these used 9.8 vCPU-minutes."]}}